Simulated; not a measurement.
{"formula": "Ba2V(BO3)2", "space_group": "C2/m", "property": "effective masses", "method": {"name": "r²SCAN+U without spin–orbit coupling or phonons, as the bare bands' conductivity masses, averaged over each edge's carriers at 300 K", "program": "The DFT code and BoltzTraP2 26.3.1"}, "notes": ["A carrier's mass is the harmonic mean over directions.", "The distance to the next band is the least at one k-point, among the states within 0.1 eV of the edge.", "The masses are averaged over magnetic domains.", "The moments are held in their order, which a real crystal may have lost at 300 K. Another order, even of nearly the same energy, can halve or double a heavy mass.", "These masses can depend strongly on the U, and with the same U two codes differed by a quarter in one of our tests. Real carriers in such a crystal may hop as small polarons, which are left out.", "The remaining notes are on the crystal's structure and ground state.", "In our tests on oxides, the gap in r²SCAN with a U missed measured ones by 0.5 eV on average, and was about as often too wide as too narrow.", "r²SCAN+U can choose the wrong magnetic order, or give one to a crystal that really has none."], "caution": "Some of these results are doubtful; see the notes after them.", "values": {"electron_mass_mₑ": 1.3, "electron_masses_by_direction_mₑ": {"at 23° from [101]": 0.7, "along b": 1.6, "at 2° from [10−1]": 3.3}, "electron_density_of_states_mass_mₑ": 2.1, "effective_density_of_conduction_states_at_300_K_per_cm3": 7.6e+19, "distance_to_the_next_conduction_band_of_its_spin_eV": 0.18, "hole_mass_mₑ": 8.0, "hole_masses_by_direction_mₑ": {"at 4° from a": 4.0, "along b": 11, "at 4° from the normal to the ab plane": 25}, "hole_density_of_states_mass_mₑ": 9.1, "effective_density_of_valence_states_at_300_K_per_cm3": 6.9e+20, "distance_to_the_next_valence_band_of_its_spin_eV": 0.05}, "structure": {"cell": {"a": 9.407, "b": 5.352, "c": 6.343, "beta": 118.47}, "sites": [["Ba", "4i", 0.2168, 0, 0.6785], ["V", "2a", 0, 0, 0], ["B", "4i", 0.4232, 0, 0.2323], ["O", "4i", 0.2654, 0, 0.1912], ["O", "8j", 0.0033, 0.2767, 0.2511]], "relaxed_in": "r²SCAN+U (U = 1 eV on V)", "starting_structure": "a calculated one from the Open Quantum Materials Database"}, "ground_state": {"method": "r²SCAN+U", "program": "dft", "energy_above_hull_meV_per_atom": 0, "magnetic_order": "antiferromagnetic"}, "notes_on_the_results": {"notes": ["The magnetic cell is twice as large as the crystal's primitive cell. That folds the bands, so the next band can be the same one, brought from another wavevector.", "The remaining notes are on the crystal's structure and ground state.", "The lowest calculated mixture of competing phases rests on the fitted energy of V, with which that metal's compounds are usually off by 0.1 eV for each of its atoms, and seldom by over 0.3. Alloys and other metal-rich compounds of V are left out in r²SCAN+U, and one of them might lower the mixture."], "on_the_method": {"known_error": "We have no test on magnets or on bands as narrow as its holes', whose masses depend strongly on the functional and the U, and whose real carriers often hop as small polarons."}}, "run_times": {"this_property": ["r²SCAN+U single point with band energies, 6 runs (22 atoms, 144 k-points, spin-polarised): from 25 s (bands at 1 k-point) to 89 s (bands at 320 k-points) on 16 vCPUs (AMD EPYC), summing to 6.3 min.", "BoltzTraP2, band interpolation and Boltzmann transport (22 atoms, 14 bands, 618 irreducible k-points): 13 s on 4 vCPUs (AMD EPYC).", "Together these used 1.7 vCPU-hours."]}}